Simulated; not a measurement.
{"formula": "Ca2LaAgF8", "space_group": "I4/mmm", "property": "electronic permittivity and Born charges", "method": {"name": "HSE06 perturbation theory, with the ions held, on the structure from r²SCAN", "program": "dft", "known_error": "In our tests of HSE06 on 19 crystals without moments, the electronic permittivity was typically 2% from the measured one, and at worst 35% too low."}, "notes": ["The indices and the reflectance, at normal incidence, hold well below the gap and above the vibrations, and the polarisability is by Clausius and Mossotti's relation. A single permittivity is a mean over directions, and the single index and the reflectance follow from the mean electronic permittivity. The principal indices are listed lowest first, and the birefringence is their spread.", "Tensors have x along a and y in the plane of a and b, and a Born tensor is that of the atom at its site's listed position, with a row for each direction of the field.", "The structure's stability wasn't tested in HSE06.", "The remaining notes are on the crystal's structure and ground state.", "r²SCAN puts Cu's and Ag's filled d levels too high, so such a compound's gap is typically 1 to 2 eV too narrow, and can close."], "values": {"electronic_permittivity": 2.31, "refractive_index": 1.52, "principal_refractive_indices": [1.518, 1.518, 1.522], "birefringence": 0.003, "reflectance_below_the_gap": 0.043, "electronic_polarisability_Å3_per_formula_unit": 12.7, "electronic_permittivity_tensor": [[2.31, 0, 0], [0, 2.31, 0], [0, 0, 2.32]], "born_charges_e": [{"site": "Ag", "mean": 1.34, "tensor": [[1.36, 0, 0], [0, 1.36, 0], [0, 0, 1.31]]}, {"site": "Ca", "mean": 2.41, "tensor": [[2.36, 0, 0], [0, 2.36, 0], [0, 0, 2.5]]}, {"site": "La", "mean": 3.84, "tensor": [[3.79, 0, 0], [0, 3.79, 0], [0, 0, 3.94]]}, {"site": "F", "mean": -1.25, "tensor": [[-1.23, -0.12, 0.16], [-0.12, -1.23, 0.16], [0.15, 0.15, -1.28]]}]}, "structure": {"cell": {"a": 5.569, "c": 11.314}, "sites": [["Ag", "2a", 0, 0, 0], ["Ca", "4d", 0, 0.5, 0.25], ["La", "2b", 0, 0, 0.5], ["F", "16m", 0.2421, 0.2421, 0.3681]], "relaxed_in": "r²SCAN", "starting_structure": "a calculated one, made by putting other elements into a structure from the Materials Project or the Crystallography Open Database and relaxing it with the learned potential PET-OMat"}, "ground_state": {"method": "r²SCAN", "program": "dft", "energy_above_hull_meV_per_atom": 38, "magnetic_order": "none"}, "run_times": {"this_property": ["HSE06 single point (12 atoms, 16 k-points): 9 s on 16 vCPUs (Intel Xeon).", "HSE06 DFPT permittivity and Born charges with their ground state (12 atoms, 16 k-points, further k-points of its own for the field's response): 34 s on 16 vCPUs (AMD EPYC).", "Together these used 11 vCPU-minutes."]}}